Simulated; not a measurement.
{"formula": "InNbO4", "space_group": "C2/m", "property": "dielectric response", "method": {"name": "r²SCAN perturbation theory, at 0 K", "program": "dft", "known_error": "In our tests against measurements, in r²SCAN, electronic permittivities under 5, in transition metals' compounds, were typically 10% off (4 crystals), and static ones under 20 were 4% off (85, mostly measured at room temperature)."}, "notes": ["The indices and the reflectance, at normal incidence, hold well below the gap and above the vibrations, and the polarisability is by Clausius and Mossotti's relation. A single permittivity is a mean over directions, and the single index and the reflectance follow from the mean electronic permittivity. The principal indices are listed lowest first, and the birefringence is their spread.", "Tensors have x along a and y in the plane of a and b, and a Born tensor is that of the atom at its site's listed position, with a row for each direction of the field. An element's sites are numbered in the structure's order.", "The listed frequencies are harmonic, at Γ and transverse, with each degenerate set given once. Stability away from Γ wasn't calculated.", "The remaining notes are on the crystal's structure and ground state.", "In a wide-gap oxide of Ti, V, Nb, Ta, Mo or W, the gap in r²SCAN is typically 0 to 15% below the measured edge of absorption, by our tests."], "caution": "The crystal's structure or ground state is in some doubt; see the notes after the results.", "values": {"static_permittivity": 19.3, "electronic_permittivity": 4.16, "ionic_permittivity": 15.1, "refractive_index": 2.04, "principal_refractive_indices": [1.961, 2.045, 2.111], "birefringence": 0.15, "reflectance_below_the_gap": 0.117, "electronic_polarisability_Å3_per_formula_unit": 10.5, "static_permittivity_tensor": [[14.3, 0, 1.4], [0, 32.4, 0], [1.4, 0, 11.2]], "electronic_permittivity_tensor": [[3.98, 0, 0.16], [0, 4.46, 0], [0.16, 0, 4.05]], "born_charges_e": [{"site": "In", "mean": 3.68, "tensor": [[3.93, 0, -0.27], [0, 3.17, 0], [0.05, 0, 3.95]]}, {"site": "Nb", "mean": 6.03, "tensor": [[5.17, 0, 0.97], [0, 7.46, 0], [0.5, 0, 5.47]]}, {"site": "O1", "mean": -2.4, "tensor": [[-3.83, 0, -0.76], [0, -1.11, 0], [-0.76, 0, -2.26]]}, {"site": "O2", "mean": -2.16, "tensor": [[-0.91, 0, -0.28], [0, -1.18, 0], [0.02, 0, -4.38]]}, {"site": "O3", "mean": -2.33, "tensor": [[-2.71, 0, 0.36], [0, -2.45, 0], [0.15, 0, -1.84]]}, {"site": "O4", "mean": -2.83, "tensor": [[-1.65, 0, -0.02], [0, -5.9, 0], [0.04, 0, -0.95]]}], "infrared_active_frequencies_cm-1": [115, 168, 200, 207, 244, 247, 271, 332, 356, 414, 452, 467, 644, 762, 895], "permittivity_that_each_adds": [2.71, 1.01, 1.15, 4.38, 0.78, 0.39, 0.04, 0.28, 1.08, 0.44, 0.48, 1.84, 0.0, 0.33, 0.22], "other_optical_frequencies_cm-1": [78, 113, 122, 143, 157, 203, 231, 236, 266, 314, 364, 415, 445, 466, 467, 680, 743, 890], "highest_polar_longitudinal_frequency_cm-1": 990}, "measured": ["Measured on InNbO4 (P2/c): highest zone-centre phonon 817 cm⁻¹ (powder, Raman spectroscopy)."], "structure": {"cell": {"a": 13.252, "b": 3.89, "c": 6.967, "beta": 107.35}, "sites": [["In", "4i", 0.1942, 0, 0.2986], ["Nb", "4i", 0.0985, 0, 0.7177], ["O", "4i", 0.0502, 0, 0.3695], ["O", "4i", 0.1312, 0, 0.9877], ["O", "4i", 0.2468, 0, 0.6472], ["O", "4i", 0.3731, 0, 0.3051]], "relaxed_in": "r²SCAN", "starting_structure": "a calculated one from the Open Quantum Materials Database"}, "ground_state": {"method": "r²SCAN", "program": "dft", "energy_above_hull_meV_per_atom": 45, "magnetic_order": "none"}, "notes_on_the_results": {"notes": ["Of the 15.1 that the ions add to the mean permittivity, 4.38 comes from the vibration at 207 cm⁻¹ (kinetic energy 85% O), 2.71 from that at 115 cm⁻¹ (55% Nb and 41% In) and 1.84 from that at 467 cm⁻¹ (96% O). The polar vibrations' mean frequency, weighted by what each adds and taken over inverse squares, is 190 cm⁻¹.", "The lowest optical vibration's kinetic energy is 81% Nb and 12% In, and the highest one's 94% O.", "The structure's symmetry forbids piezoelectricity.", "The remaining notes are on the crystal's structure and ground state.", "The crystal lies 45 meV per atom above another structure of this formula, a measured one (COD 1524100) in space group P2/c."]}, "run_times": {"this_property": ["r²SCAN DFPT Γ-point phonons, permittivity and Born charges with their ground state (12 atoms, 72 k-points, further k-points of its own for the field's response): 22 s on 16 vCPUs (AMD EPYC)."]}}